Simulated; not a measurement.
{"formula": "KAg2AsO4", "space_group": "I-42m", "property": "refractive index and optical absorption", "method": {"name": "r²SCAN by independent particles, moved to HSE06's gap, without excitons, local fields, phonons or spin–orbit coupling", "program": "dft", "known_error": "In our tests on 54 crystals with direct gaps over 1.2 eV, it missed the refractive index measured below the gap by 3% on average, while Abbe numbers were about a quarter too high, and absorption near the edge was often only half the measured."}, "notes": ["The onsets share the error of HSE06's gap. In our tests on 80 compounds of Cu or Ag, HSE06 missed the measured gap by 0.35 eV on average, and was usually too narrow.", "The remaining notes are on the crystal's structure and ground state.", "r²SCAN puts Cu's and Ag's filled d levels too high, so such a compound's gap is typically 0.8 to 1.5 eV too narrow, and can close."], "caution": "Some of these results are doubtful; see the notes after them.", "structure": {"cell": {"a": 5.936, "c": 6.942}, "sites": [["K", "2a", 0, 0, 0], ["Ag", "4d", 0, 0.5, 0.25], ["As", "2b", 0, 0, 0.5], ["O", "8i", 0.1668, 0.1668, 0.6394]], "relaxed_in": "r²SCAN", "starting_structure": "a measured one from the Crystallography Open Database"}, "values": {"refractive_index_at_long_wavelengths": 1.88, "electronic_permittivity": 3.53, "refractive_index_at_589_nm": 1.94, "refractive_index_at_589_nm_by_polarisation": {"across c": 1.95, "along c": 1.91}, "birefringence_at_long_wavelengths": 0.036, "birefringence_at_589_nm": 0.043, "abbe_number": null, "onset_of_direct_absorption_at_1_per_μm_eV": 2.89, "onset_above_band_gap_eV": 1.09, "onset_of_direct_absorption_at_10_per_μm_eV": 4.46, "direct_absorption_at_589_nm_per_μm": 0, "efficiency_of_an_ideal_solar_cell_0.5_μm_thick_by_direct_absorption_percent": 3.4}, "ground_state": {"method": "r²SCAN", "program": "dft", "energy_above_hull_meV_per_atom": 0, "magnetic_order": "none"}, "notes_on_the_results": {"notes": ["Every transition is moved up by 1.24 eV, which makes the least direct gap 2.77 eV, as in HSE06. The band gap in HSE06 is 1.80 eV, and without phonons nothing is absorbed between the two.", "The transition across r²SCAN's least direct gap, at Γ, is weak: its Kane energy 2|p|²/m is 0.55 eV, as a mean over polarisations (0.00 across c and 1.6 along c). The first transition at that point whose mean Kane energy is 1 eV or more lies 0.53 eV higher.", "Some polarisation reaches 1 per μm at 2.78 eV, and at 3.09 eV all of them do, a spread of 0.31 eV. By axis, it is first reached at 3.09 eV across c and 2.78 eV along c.", "Up to 10 eV, the mean ε₂, smoothed, has a peak of 3.2 at 7.9 eV.", "The mean index rises by 0.0537 from 656 to 486 nm, for an Abbe number of 17.4, which doesn't count, since with phonons the crystal would absorb some of that light across its indirect gap.", "Sunlight (AM1.5G) offers 19.6 mA/cm² above the band gap of 1.80 eV, of which a film 500 nm thick on a mirror, with no reflection at its front, absorbs 2.6 by direct transitions. With only the radiative loss of a perfect absorber with that gap, a film's efficiency would be 3.4%. With so indirect a gap a real film also absorbs with a phonon's help, as silicon does, and could be far more efficient."]}, "run_times": {"this_property": ["HSE06 single point with band energies (8 atoms, 5×5×5 k-mesh, bands at 3 k-points): 32 s on 16 vCPUs (AMD EPYC).", "r²SCAN single point with independent-particle optics, 2 runs (8 atoms, 7×7×7 k-mesh): 10 s (1 k-point for the optics, 13 empty bands) and 93 s (27 empty bands) on 4 vCPUs (AMD EPYC).", "Together these used 15 vCPU-minutes."]}}